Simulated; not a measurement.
{"title": "H* + H* → H₂(g), at neighbouring atoms of two dimers in one row (Si–H and Sn–H) on H-covered Si(001)-2×1", "sort": "recombinative desorption", "process": "epitaxy on Si from the vapour, or its doping, pretreatment or contamination", "equation": "H* + H* → H₂(g)", "surface": "H-covered Si(001)-2×1: rows of dimers, eight to a cell. Each dangling bond bears H. The site is neighbouring atoms of two dimers in one row (Si and Sn), which each bear H. In the equation, * marks a group on the surface.", "series": [{"series": "recombinative desorption, as the site's atoms change (reaction: H* + H* → H₂(g); crystal: Si; face: (001)-2×1; cover of the other sites: H; site: neighbouring atoms of two dimers in one row)", "what_changes": "the site's atoms", "here": "at neighbouring atoms of two dimers in one row (Si–H and Sn–H)"}, {"series": "recombinative desorption, as the site changes (reaction: H* + H* → H₂(g); crystal: Si; face: (001)-2×1; cover of the other sites: H; site's atoms: Si and Sn)", "what_changes": "the site", "here": "at neighbouring atoms of two dimers in one row (Si–H and Sn–H)"}, {"series": "recombinative desorption, as the cover of the other sites changes (reaction: H* + H* → H₂(g); crystal: Si; face: (001)-2×1; at neighbouring atoms of two dimers in one row (Si–H and Sn–H))", "what_changes": "the cover of the other sites", "here": "H"}, {"series": "recombinative desorption, as the reaction changes (crystal: Si; face: (001)-2×1; cover of the other sites: H; site: neighbouring atoms of two dimers in one row; site's atoms: Si and Sn)", "what_changes": "the reaction", "here": "H* + H* → H₂(g), at neighbouring atoms of two dimers in one row (Si–H and Sn–H)"}], "method": {"slab": "The slab has 7 atomic layers, and was built at the bulk's r²SCAN+rVV10 lattice constants. Its lowest two layers are held, as is the underside's ending of H. The top's reconstruction and cover were chosen, and weren't tested against others. For this record DFT relaxed all but the 64 held atoms of the slab's 160 (SnSi₁₁₁H₄₈), in a periodic cell of 15.37 by 15.37 Å at 90° (2.36 nm²) that is 25 Å high.", "dft": "Plane-wave PAW DFT in our DFT code, with a cutoff of 510 eV (around which the plane waves fade out), the single k-point (0.25, 0.25), Gaussian smearing of 0.02 eV and a dipole correction. Each gas is one molecule in a box, at the same cutoff. Structures were converged on r²SCAN+rVV10's own forces, to 0.03 eV/Å unless a doubt says otherwise, by our optimiser, in which a learned potential only chooses the next point. Each energy is then a single point with a search for lower electronic states, magnetic ones included. The values in HSE06-D3(BJ), rev-vdW-DF2 and RPBE are such single points on r²SCAN+rVV10's structures, and not those methods' own minima or saddles. RPBE has no dispersion term, so can put a state that dispersion binds, as it does a large adsorbed molecule, far too high.", "search": "Paths were searched with the potential PET-MAD (PET-MAD-S 1.6, learned from r²SCAN without spin), with D3(BJ) added. From 1 choice of reacting atoms it relaxed 95 poses with the bonds half made, tried to climb from 1 of them to saddles, and drove the bonds from 10 other starts, and found 11 paths, repeats included. One of the lowest paths was then tried in DFT. Each saddle has a negative curvature in DFT, and was followed down on both sides. A lower path, or another reaction altogether, may exist.", "clusters": "A value “on a cluster” is the slab's in HSE06-D3(BJ), plus the named method's less HSE06-D3(BJ)'s on H16Si8Sn, which is cut from each structure around the reacting atoms, with H on its 12 cut bonds. A gas is its own cluster. Those runs are our DFT code's, all-electron and scalar-relativistic, with the functionals in x2c-TZVPPall with added diffuse functions, and with no counterpoise correction. CCSD(T) is on restricted Hartree–Fock orbitals, with a frozen core and frozen natural orbitals, in x2c-TZVPPall, and MP2 adds the step to x2c-QZVPPall with diffuse functions, without extrapolating. Whatever the cluster leaves out, such as most of a molecule's binding by dispersion, stays the hybrid's. As a test of the cut, the change from r²SCAN+rVV10 to HSE06-D3(BJ) in the barrier differs by 0.07 eV between cluster and slab, or 4% of that value.", "zero_point_terms": "They are harmonic, from the vibrations of 11 atoms at and around the reacting bonds, with all the others held. Each is for r²SCAN+rVV10's own states, and needn't suit a method whose value is between others."}, "known_errors": ["This sort of step missed our check against measurements. Against 6 measured barriers to the desorption of H₂ from Si, Ge and diamond, and of HCl and HBr from Ge, with zero-point terms added and the lowest of our mechanisms for each, r²SCAN+rVV10 was off by 0.33 eV on average (15% of their mean size), and too high in 4. On the same structures the error was 0.34 eV (15%) in HSE06-D3(BJ), 0.43 eV (19%) in rev-vdW-DF2, 0.49 eV (21%) in RPBE. Of 8 differences over 0.3 eV between those cases, r²SCAN+rVV10 had the right sign in 8, and was off by 0.63 eV (39%) on average. Most of the references rest on desorption peaks with an assumed prefactor, and are uncertain by about 15%. The largest misses, on diamond, are each for one mechanism. ", "In 94 random steps of this kind, a second search with two to four times the tries found a path more than 0.1 eV lower, or one with no barrier, in 6, where barriers averaged 1.0 eV. Six slower ones hadn't ended, and neither search can find a mechanism that wasn't among its routes.", "On our structures, mostly of non-metals, VASP's single points repeated 133 of r²SCAN+rVV10's barriers to 0.008 eV on average (1% of their mean size), and 159 reaction energies to 0.012 eV (1%). A finer k-mesh moved such values by under 0.01 eV on average (under 1%), and by 0.17 eV at most.", "Energies are electronic ones, extrapolated to no smearing, with no zero-point, thermal or entropy terms and no spin–orbit coupling. They hold for this slab and coverage, and the slab's size wasn't varied for this case."], "reacting_bonds": {"site_and_mechanism": "the two groups join and leave", "bonds_to_form": ["H159–H160"], "bonds_to_break": ["Si11–H159", "Sn15–H160"]}, "outcome": "One saddle was found on the path. The path's largest rise is from the surface before the step to the products apart.", "values": [{"quantity": "barrier", "definition": "The energy of the saddle less that of the surface before the step.", "eV": {"r²SCAN+rVV10": 1.64, "CCSD(T) on a cluster": null, "HSE06-D3(BJ)": 1.65, "rev-vdW-DF2": 1.34, "RPBE": 1.38, "ωB97M-V on a cluster": 2.08}, "agreement": "The slab's 3 methods with dispersion span 0.31 eV, or 19% of r²SCAN+rVV10's value.", "zero_point_term_to_add_eV": {"r²SCAN+rVV10": -0.05}}, {"quantity": "reverse barrier", "definition": "The energy of the saddle less that of the path's end.", "eV": {"r²SCAN+rVV10": 0.03, "CCSD(T) on a cluster": null, "HSE06-D3(BJ)": 0.05, "rev-vdW-DF2": 0.07, "RPBE": 0.13, "ωB97M-V on a cluster": 0.28}, "agreement": "The slab's 3 methods with dispersion span 0.04 eV.", "zero_point_term_to_add_eV": {"r²SCAN+rVV10": 0.02}}, {"quantity": "largest rise", "definition": "Each method's own largest rise from one state to a later one, between the reactants and the products, among the states that it calculated. In r²SCAN+rVV10 it's from the surface before the step to the products apart.", "eV": {"r²SCAN+rVV10": 1.69, "CCSD(T) on a cluster": null, "HSE06-D3(BJ)": 1.72, "rev-vdW-DF2": 1.35, "RPBE": 1.38, "ωB97M-V on a cluster": 2.08}, "agreement": "The slab's 3 methods with dispersion span 0.37 eV, or 22% of r²SCAN+rVV10's value.", "zero_point_term_to_add_eV": {"r²SCAN+rVV10": -0.13}}, {"quantity": "reaction energy", "definition": "The energy of the products apart less that of the surface before the step. It's negative where the step releases energy. The surface after is the lowest of 3 relaxed forms.", "eV": {"r²SCAN+rVV10": 1.69, "CCSD(T) on a cluster": null, "HSE06-D3(BJ)": 1.72, "rev-vdW-DF2": 1.35, "RPBE": 1.23, "ωB97M-V on a cluster": 1.89}, "agreement": "The slab's 3 methods with dispersion agree on the sign, and span 0.37 eV, or 22% of r²SCAN+rVV10's value. RPBE, without dispersion, has the same sign as r²SCAN+rVV10.", "zero_point_term_to_add_eV": {"r²SCAN+rVV10": -0.13}}, {"quantity": "reaction energy before anything leaves", "definition": "The energy of the path's end less that of the surface before the step.", "eV": {"r²SCAN+rVV10": 1.61, "CCSD(T) on a cluster": null, "HSE06-D3(BJ)": 1.6, "rev-vdW-DF2": 1.27, "RPBE": 1.25, "ωB97M-V on a cluster": 1.81}, "agreement": "The slab's 3 methods with dispersion agree on the sign, and span 0.34 eV, or 21% of r²SCAN+rVV10's value. RPBE, without dispersion, has the same sign as r²SCAN+rVV10.", "zero_point_term_to_add_eV": {"r²SCAN+rVV10": -0.07}}, {"quantity": "desorption energy of what leaves", "definition": "The energy of the products apart less that of the path's end. It includes the surface's relaxation afterwards, and no barrier to it was searched for.", "eV": {"r²SCAN+rVV10": 0.08, "CCSD(T) on a cluster": null, "HSE06-D3(BJ)": 0.12, "rev-vdW-DF2": 0.07, "RPBE": -0.02, "ωB97M-V on a cluster": 0.08}, "agreement": "The slab's 3 methods with dispersion agree on the sign, and span 0.05 eV.", "zero_point_term_to_add_eV": {"r²SCAN+rVV10": -0.06}}], "rate_constants": {"about": "log₁₀ of rates in s⁻¹ over one saddle at one site, by harmonic transition-state theory. Each takes its method's energies, and r²SCAN+rVV10's quantum vibrations of the atoms that the zero-point terms cover, with those under 50 cm⁻¹ raised to that. The spread is that of the methods with dispersion. It isn't the whole error, since tunnelling, other paths, anharmonic motion and the other atoms' entropy are left out. None is given where a barrier is too low for the theory, or from a molecule that the method binds by under 3kT. They haven't been checked against measurements, and aren't rates of growth or etching.", "tables": [{"of": "From the surface before the step over the saddle.", "rates": [{"celsius": 400, "log10_per_second": {"r²SCAN+rVV10": 1.4, "HSE06-D3(BJ)": 1.3, "rev-vdW-DF2": 3.6, "RPBE": 3.3, "ωB97M-V on a cluster": -2.0}, "spread_in_decades": 5.6}, {"celsius": 600, "log10_per_second": {"r²SCAN+rVV10": 4.2, "HSE06-D3(BJ)": 4.1, "rev-vdW-DF2": 5.9, "RPBE": 5.7, "ωB97M-V on a cluster": 1.6}, "spread_in_decades": 4.3}, {"celsius": 800, "log10_per_second": {"r²SCAN+rVV10": 6.0, "HSE06-D3(BJ)": 5.9, "rev-vdW-DF2": 7.4, "RPBE": 7.2, "ωB97M-V on a cluster": 3.9}, "spread_in_decades": 3.5}, {"celsius": 1000, "log10_per_second": {"r²SCAN+rVV10": 7.2, "HSE06-D3(BJ)": 7.2, "rev-vdW-DF2": 8.4, "RPBE": 8.3, "ωB97M-V on a cluster": 5.5}, "spread_in_decades": 2.9}]}]}, "notes": ["CCSD(T) on a cluster gave no energy for the saddle, the path's end and the surface after the step. Its T₁ diagnostic of 0.030 is too large for one reference to be trusted."], "states": {"about": "All of these are r²SCAN+rVV10's, unless a key names another method. An atom's number is its place in the cell, and a bonded neighbour is any atom within about 1.3 times the sum of the covalent radii, which at a saddle can be a mere contact. Energies count from the surface before the step, with any arriving gas far away. An imaginary wavenumber is from DFT's curvature along a direction that the optimiser's model gave, so its size is a lower limit. Stiff vibrations are the harmonic ones above 1300 cm⁻¹, of the atoms around the reacting bonds alone. Bader's charges are left out where their basins were doubtful, and on a slab with covalent bonds between like atoms, where their signs can mislead. Löwdin's are on another scale, and are too positive by the electrons that their orbitals miss, as their mean shows. A slab's gap and edges are those of the whole thin slab at its k-points, surface states and underside included, so they aren't the material's own. Those points omit Γ, so they can overstate even the slab's gap, and serve only to compare states. Where a molecule has no bound empty level, its LUMO is a state of its box. The dipole is the whole cell's, and is positive where its positive end is on top.", "in_order": [{"state": "the surface before the step", "is": "a minimum", "energy_eV": 0.0, "lengths_Å": {"H159–H160": 3.92, "Si11–H159": 1.49, "Sn15–H160": 1.72}, "stiff_vibrations_per_cm": [1867, 2153, 2159, 2162], "bonded_neighbours_Å": {"Si11": "H159 1.49, Si27 2.34, Si23 2.34, Si12 2.41", "Sn15": "H160 1.72, Si31 2.57, Si27 2.57, Si16 2.63", "H159": "Si11 1.49", "H160": "Sn15 1.72"}, "loewdin_charges_e": {"Si11": 0.15, "Sn15": 0.28, "H159": -0.04, "H160": -0.07, "mean of all atoms": 0.04}, "gap_eV": {"r²SCAN+rVV10": 1.99, "HSE06-D3(BJ)": 2.44}, "band_edges_from_the_vacuum_eV": {"r²SCAN+rVV10": {"highest_filled": -5.36, "lowest_empty": -3.37}, "HSE06-D3(BJ)": {"highest_filled": -5.61, "lowest_empty": -3.17}}, "dipole_e_Å": 0.21}, {"state": "the path's start", "is": "a minimum", "energy_eV": 0.0, "lengths_Å": {"H159–H160": 3.92, "Si11–H159": 1.49, "Sn15–H160": 1.72}}, {"state": "the saddle", "is": "a saddle", "energy_eV": 1.64, "lengths_Å": {"H159–H160": 0.79, "Si11–H159": 2.25, "Sn15–H160": 2.56}, "angles_deg": {"Si11–H159–H160": 131, "Sn15–H160–H159": 129}, "imaginary_wavenumber_per_cm": 53, "stiff_vibrations_per_cm": [2149, 2162, 3511], "bonded_neighbours_Å": {"Si11": "Si27 2.29, Si23 2.32, Si12 2.39", "Sn15": "Si27 2.60, Si31 2.63, Si16 2.69", "H159": "H160 0.79", "H160": "H159 0.79"}, "loewdin_charges_e": {"Si11": 0.14, "Sn15": 0.05, "H159": 0.01, "H160": 0.04, "mean of all atoms": 0.04}, "gap_eV": {"r²SCAN+rVV10": 1.07, "HSE06-D3(BJ)": 1.3}, "dipole_e_Å": 0.2}, {"state": "the path's end", "is": "a minimum", "energy_eV": 1.61, "lengths_Å": {"H159–H160": 0.75, "Si11–H159": 2.98, "Sn15–H160": 3.2}, "stiff_vibrations_per_cm": [2140, 2164, 4301], "bonded_neighbours_Å": {"Si11": "Si27 2.27, Si23 2.30, Si12 2.39", "Sn15": "Si27 2.65, Si31 2.65, Si16 2.72", "H159": "H160 0.75", "H160": "H159 0.75"}, "loewdin_charges_e": {"Si11": 0.23, "Sn15": -0.01, "H159": 0.03, "H160": 0.04, "mean of all atoms": 0.04}, "gap_eV": {"r²SCAN+rVV10": 0.93, "HSE06-D3(BJ)": 1.24}, "dipole_e_Å": 0.17}, {"state": "the surface after the step", "is": "a minimum", "stiff_vibrations_per_cm": [2138, 2163], "bonded_neighbours_Å": {"Si11": "Si27 2.27, Si23 2.30, Si12 2.39", "Sn15": "Si31 2.66, Si27 2.66, Si16 2.72"}, "loewdin_charges_e": {"Si11": 0.23, "Sn15": -0.01, "mean of all atoms": 0.04}, "gap_eV": {"r²SCAN+rVV10": 0.83, "HSE06-D3(BJ)": 1.16}, "band_edges_from_the_vacuum_eV": {"r²SCAN+rVV10": {"highest_filled": -5.1, "lowest_empty": -4.27}, "HSE06-D3(BJ)": {"highest_filled": -5.24, "lowest_empty": -4.08}}, "dipole_e_Å": 0.15}, {"state": "the leaving gas", "is": "a molecule of H₂", "lengths_Å": {"H159–H160": 0.74}, "stiff_vibrations_per_cm": [4432], "bonded_neighbours_Å": {"H159": "H160 0.74", "H160": "H159 0.74"}, "loewdin_charges_e": {"H159": 0.04, "H160": 0.04, "mean of all atoms": 0.04}, "homo_lumo_gap_eV": {"r²SCAN+rVV10": 10.91, "HSE06-D3(BJ)": 11.48}}]}, "structures": {"about": "Positions in Å of the reacting groups and the atoms that hold them, with the vacuum along +z. The slab is periodic in its plane, so two bonded atoms may be printed a cell apart. The minima and saddles are r²SCAN+rVV10's.", "the path's start": "Si11 8.41 7.63 14.98; Si12 10.82 7.68 14.99; Sn15 8.39 11.53 15.24; Si16 11.00 11.53 15.05; Si23 7.80 5.74 13.76; Si27 7.77 9.52 13.76; Si31 7.77 13.54 13.77; H159 7.87 7.64 16.38; H160 7.75 11.54 16.83", "the saddle": "Si11 8.48 7.70 14.71; Si12 10.86 7.70 14.95; Sn15 8.31 11.50 15.46; Si16 10.97 11.54 15.07; Si23 7.77 5.71 13.75; Si27 7.74 9.63 13.74; Si31 7.78 13.48 13.81; H159 8.08 8.65 16.71; H160 8.03 9.41 16.92", "the path's end": "Si11 8.52 7.70 14.51; Si12 10.87 7.70 14.94; Sn15 8.27 11.55 15.62; Si16 10.93 11.55 15.08; Si23 7.75 5.68 13.72; Si27 7.72 9.71 13.80; Si31 7.79 13.43 13.82; H159 7.67 8.11 17.34; H160 7.64 8.85 17.24"}, "run_times": ["relaxations with the learned potential PET-MAD and D3(BJ) (160 atoms): 47 s on 8 vCPUs (AMD EPYC).", "search for the step's paths with the learned potential PET-MAD and D3(BJ) (160 atoms): 512 s on 16 vCPUs (AMD EPYC).", "r²SCAN+rVV10 relaxation in our DFT code, with the learned potential PET-MAD choosing the steps, 7 runs (158 to 160 atoms): 69 to 402 s each on 16 vCPUs (AMD EPYC, Intel Xeon).", "r²SCAN+rVV10 single point in our DFT code, with a search for lower electronic states, 9 runs (158 to 160 atoms): 161 to 428 s each on 16 vCPUs (AMD EPYC, Intel Xeon).", "r²SCAN+rVV10 search for saddles and their ends in our DFT code, with the learned potential PET-MAD choosing the steps (160 atoms): 2,132 s on 16 vCPUs (AMD EPYC).", "r²SCAN+rVV10 relaxation of a molecule in our DFT code, with the learned potential PET-MAD choosing the steps (2 atoms): 16 s on 8 vCPUs (Intel Xeon).", "r²SCAN+rVV10 single point of a molecule in our DFT code, with a search for lower electronic states (2 atoms): 56 s on 8 vCPUs (Intel Xeon).", "rev-vdW-DF2 single point of a molecule in our DFT code, with a search for lower electronic states (2 atoms): 9 s on 8 vCPUs (AMD EPYC).", "RPBE single point of a molecule in our DFT code, with a search for lower electronic states (2 atoms): 7 s on 8 vCPUs (Intel Xeon).", "HSE06-D3(BJ) single point of a molecule in our DFT code, with a search for lower electronic states (2 atoms): 10 s on 8 vCPUs (AMD EPYC).", "rev-vdW-DF2 single point in our DFT code, with a search for lower electronic states (160 atoms): 89 s on 16 vCPUs (AMD EPYC).", "RPBE single point in our DFT code, with a search for lower electronic states (160 atoms): 69 s on 16 vCPUs (AMD EPYC).", "HSE06-D3(BJ) single point in our DFT code, with a search for lower electronic states (160 atoms): 23 s on one H200.", "rev-vdW-DF2 single points on 3 structures in our DFT code, with a search for lower electronic states (160 atoms): 272 s on 16 vCPUs (AMD EPYC).", "RPBE single points on 3 structures in our DFT code, with a search for lower electronic states (160 atoms): 198 s on 16 vCPUs (AMD EPYC).", "HSE06-D3(BJ) single points on 3 structures in our DFT code, with a search for lower electronic states (160 atoms): 70 s on one H200.", "r²SCAN+rVV10 force constants by finite differences in our DFT code, 4 runs (158 to 160 atoms): 762 to 1,047 s each on 16 vCPUs (AMD EPYC).", "r²SCAN+rVV10 force constants by finite differences in our DFT code (2 atoms): 22 s on 8 vCPUs (AMD EPYC).", "single points of a molecule or a capped cluster in HSE06-D3(BJ), ωB97M-V, r²SCAN+rVV10, in a triple-zeta basis, in our DFT code, 5 runs (2 to 25 atoms): 8 to 75 s each on 8 vCPUs (Intel Xeon).", "CCSD(T) of a molecule or a capped cluster in a triple-zeta basis, with MP2 in a quadruple-zeta one, in our DFT code, 4 runs (23 to 25 atoms): 121 to 326 s each on 32 vCPUs (AMD EPYC, Intel Xeon).", "CCSD(T) of a molecule or a capped cluster in a triple-zeta basis, with MP2 in a quadruple-zeta one, in our DFT code (2 atoms): 6 s on 8 vCPUs (Intel Xeon)."]}